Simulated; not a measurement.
{"formula": "YPtSi3", "space_group": "P2/m", "property": "orbital make-up of the electronic states", "method": {"name": "r²SCAN, with Löwdin's projections of the states", "program": "our DFT code", "known_error": "In our tests on 61 crystals, our DFT code and VASP agreed within 0.05 eV on a centre and 1 point on a share nine times in ten, but another choice of orbitals often changes a share by 10 to 60% of itself, and typically moves a centre by 0.1 eV, or by 0.3 for an early metal's d and 0.7 for a metal's p."}, "notes": ["Our DFT code projects the states on free atoms' orbitals, made orthogonal by Löwdin's method, and our own script averages over energy, so counts and shares are approximate.", "A shell's centre is the mean energy of the middle 80% of its filled states, over all its element's atoms, and its marks are the means around their 10% and 90% points. Its count includes its share of the bonds, so a formally empty shell has one too.", "Energies are from the Fermi level, and states are counted down to −12 eV, or −17 for Y 4d and Si 3p. A shell may have gaps between its marks, so its centre is a mean and needn't be a level. Weight in a distant band can pull a mark far out, and the centre too.", "Densities of states are of both spins, and are converged to about 5%, except beside narrow peaks and in dips. Those at the Fermi level are averaged over about 0.1 eV, so beside a steep edge they take in its tail.", "The rest of the states lies in shells that aren't named, such as most elements' outer s, or in no orbital, as between the atoms. Most metals' empty p shells aren't projected on, so their neighbours' counts and shares take in part of that weight.", "The d shell of Y is wide enough to take in part of the neighbours' states, so its weight in the filled states and at the Fermi level can be too high.", "These states are calculated without spin–orbit coupling, which would split Pt 5d."], "values": {"filled_shells": {"Y 4d": {"electrons_per_atom": 2.2, "centre_eV": -2.88, "lower_mark_eV": -8.3, "upper_mark_eV": -0.5}, "Pt 5d": {"electrons_per_atom": 8.9, "centre_eV": -4.92, "lower_mark_eV": -6.9, "upper_mark_eV": -2.4}, "Si 3p": {"electrons_per_atom": 2.8, "centre_eV": -4.05, "lower_mark_eV": -8.5, "upper_mark_eV": -1.1}}, "states_at_the_fermi_level_per_eV_per_atom": 0.2, "mean_states_per_eV_per_atom_in_ranges_from_the_fermi_level": {"−1.5 to 0 eV": 0.38, "−0.3 to 0 eV": 0.2, "0 to 0.3 eV": 0.22, "0 to 1.5 eV": 0.22}, "shares_at_the_fermi_level_percent": {"Si 3p": 41, "Y 4d": 36, "Pt 5d": 11, "the rest": 13}, "states_at_the_fermi_level_per_eV_per_atom_of_its_element": {"Y 4d": 0.36, "Pt 5d": 0.11, "Si 3p": 0.14}}, "structure": {"cell": {"a": 4.132, "b": 4.046, "c": 10.921, "beta": 100.84}, "sites": [["Y", "2m", 0.1693, 0, 0.3403], ["Pt", "2n", 0.3637, 0.5, 0.7773], ["Si", "2m", 0.472, 0, 0.1052], ["Si", "2n", 0.0685, 0.5, 0.1088], ["Si", "2n", 0.2788, 0.5, 0.5569]], "relaxed_in": "r²SCAN", "starting_structure": "a calculated one from the Alexandria database"}, "ground_state": {"method": "r²SCAN", "program": "our DFT code", "energy_above_hull_meV_per_atom": 21, "magnetic_order": "none"}, "notes_on_the_results": {"notes": ["Within 1.5 eV of the Fermi level the density of states, per eV and atom and averaged over about 0.1 eV, is highest (0.56) at −1.35 eV. Within 1.5 eV of the Fermi level it is lowest (0.17) at +0.60 eV."]}, "run_times": {"this_property": ["Our DFT code, r²SCAN single point with density of states (10 atoms, 324 k-points, 1,536-point k-mesh for the density of states): 27 s on 16 vCPUs (AMD EPYC)."]}}